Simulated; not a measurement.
{"formula": "CaCo5As3", "space_group": "Cmcm", "property": "electric field gradients and quadrupole couplings", "method": {"name": "r²SCAN", "program": "dft", "known_error": "In our tests on 74 crystals, none a known magnet or with a U, 83 quadrupole couplings lay typically 10% from the measured ones, but small ones can be far off, and in four salts with nearly degenerate d orbitals Fe's Mössbauer splittings were mostly 1.6 to 3 times too large."}, "notes": ["The gradients are for atoms at rest. Vzz is the tensor's principal value of largest size. A coupling is the size of eQVzz/h, for the isotope's tabulated quadrupole moment Q (Stone, IAEA, INDC(NDS)-0833, 2021). A site's number counts its element's sites in the structure's order.", "The remaining notes are on the crystal's structure and ground state.", "r²SCAN puts the magnetic metals Cr, Fe and Co too low in energy beside many of their compounds, so one that has been made can seem unstable, most of all where that element is among its competing phases.", "r²SCAN can give a metal moments that are too large, or that the real one lacks, and can choose the wrong order."], "caution": "Some of these results are doubtful; see the notes after them.", "values": {"sites": {"Ca": {"Vzz_1e21_V_per_m2": 0.15, "asymmetry": 0.2, "isotope": "43Ca", "quadrupole_coupling_size_MHz": 0.145, "highest_NQR_line_MHz": 0.031}, "Co1": {"Vzz_1e21_V_per_m2": -2.14, "asymmetry": 0.41, "isotope": "59Co", "quadrupole_coupling_size_MHz": 21.7, "highest_NQR_line_MHz": 4.58}, "Co2": {"Vzz_1e21_V_per_m2": -2.0, "asymmetry": 0.49, "isotope": "59Co", "quadrupole_coupling_size_MHz": 20.3, "highest_NQR_line_MHz": 4.25}, "Co3": {"Vzz_1e21_V_per_m2": 1.31, "asymmetry": 0.52, "isotope": "59Co", "quadrupole_coupling_size_MHz": 13.3, "highest_NQR_line_MHz": 2.76}, "As1": {"Vzz_1e21_V_per_m2": 5.17, "asymmetry": 0.75, "Vzz_axis": "along b", "isotope": "75As", "quadrupole_coupling_size_MHz": 38.9, "highest_NQR_line_MHz": 21.2}, "As2": {"Vzz_1e21_V_per_m2": -5.09, "asymmetry": 0.07, "Vzz_axis": "along b (towards a neighbouring Co)", "isotope": "75As", "quadrupole_coupling_size_MHz": 38.3, "highest_NQR_line_MHz": 19.2}}}, "structure": {"cell": {"a": 3.71, "b": 12.006, "c": 11.568}, "sites": [["Ca", "4c", 0, 0.1624, 0.25], ["Co", "4a", 0, 0, 0], ["Co", "8f", 0, 0.193, 0.5643], ["Co", "8f", 0, 0.4521, 0.1487], ["As", "4c", 0, 0.8797, 0.25], ["As", "8f", 0, 0.3795, 0.5433]], "relaxed_in": "r²SCAN", "starting_structure": "a calculated one from the Alexandria database"}, "ground_state": {"method": "r²SCAN", "program": "dft", "energy_above_hull_meV_per_atom": 69, "magnetic_order": "antiferromagnetic"}, "notes_on_the_results": {"notes": ["By Löwdin's projections, As1's p orbital along the axis of Vzz holds 1.31 electrons, and the two across it 1.31 each on average; As2's p orbital along the axis of Vzz holds 1.30 electrons, and the two across it 1.30 each on average. These counts move charge from anions to cations, so they compare only between sites with like neighbours, and to about 0.03 electron. In our tests an imbalance of under 0.2 electron followed the gradient poorly.", "At Ca, Co1, Co2 and Co3, a coarser mesh of k-points may change the gradient by up to a quarter, or by 0.04 × 10²¹ V/m² where it is small.", "The gradients are those of the magnetic state, whose order, uneven filling of the orbitals or slight distortion can give a site a gradient or an asymmetry that the structure's symmetry forbids. Where it makes a site's atoms differ, the largest is given. Vzz runs from +4.74 to +5.17 at As1, from −5.09 to −4.43 at As2, from +0.12 to +0.15 at Ca, from −2.00 to −1.77 at Co2 and from +1.02 to +1.31 at Co3. An NQR line leaves out the hyperfine field of that order, which would split it."]}, "run_times": {"this_property": ["r²SCAN single point with electric field gradients, 2 runs (36 atoms, spin-polarised): 2.8 min (108 k-points) and 4.3 min (180 k-points) on 16 vCPUs (AMD EPYC).", "r²SCAN single point (36 atoms, 162 k-points, spin-polarised): 11 min on 16 vCPUs (Intel Xeon).", "Together these used 4.7 vCPU-hours."]}}